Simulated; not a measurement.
{"formula": "CrNi4Ru", "space_group": "C2/m", "property": "electric field gradients and quadrupole couplings", "method": {"name": "r²SCAN", "program": "our DFT code", "known_error": "In our tests on 74 crystals, none a known magnet or with a U, 83 quadrupole couplings lay typically 10% from the measured ones, but small ones can be far off, and in four salts with nearly degenerate d orbitals Fe's Mössbauer splittings were mostly 1.6 to 3 times too large."}, "notes": ["The gradients are for atoms at rest. Vzz is the tensor's principal value of largest size. A coupling is the size of eQVzz/h, for the isotope's tabulated quadrupole moment Q (Stone, IAEA, INDC(NDS)-0833, 2021). A site's number counts its element's sites in the structure's order.", "The gradients are those of the magnetic state, whose order, uneven filling of the orbitals or slight distortion can give a site a gradient or an asymmetry that the structure's symmetry forbids. Where it makes a site's atoms differ, the largest is given. An NQR line leaves out the hyperfine field of that order, which would split it.", "The remaining notes are on the crystal's structure and ground state.", "r²SCAN puts the magnetic metals Cr, Fe and Co too low in energy beside many of their compounds, so one that has been made can seem unstable, most of all where that element is among its competing phases.", "r²SCAN can give a metal moments that are too large, or that the real one lacks, and can choose the wrong order."], "caution": "Some of these results are doubtful; see the notes after them.", "values": {"sites": {"Cr": {"Vzz_1e21_V_per_m2": 0.62, "asymmetry": 0.57, "Vzz_axis": "at 83° to its shortest bond (to Ni)", "isotope": "53Cr", "quadrupole_coupling_size_MHz": 2.24, "highest_NQR_line_MHz": 1.18}, "Ni1": {"Vzz_1e21_V_per_m2": -2.09, "asymmetry": 0.95, "isotope": "61Ni", "quadrupole_coupling_size_MHz": 8.2, "highest_NQR_line_MHz": 4.68}, "Ni2": {"Vzz_1e21_V_per_m2": 2.76, "asymmetry": 0.99, "isotope": "61Ni", "quadrupole_coupling_size_MHz": 10.8, "highest_NQR_line_MHz": 6.22}, "Ru": {"Vzz_1e21_V_per_m2": -2.26, "asymmetry": 0.73, "isotope": "101Ru", "quadrupole_coupling_size_MHz": 25.2, "highest_NQR_line_MHz": 6.97}}}, "structure": {"cell": {"a": 4.382, "b": 7.511, "c": 4.381, "beta": 109.7}, "sites": [["Cr", "2a", 0, 0, 0], ["Ni", "4g", 0, 0.3333, 0], ["Ni", "4h", 0, 0.1682, 0.5], ["Ru", "2d", 0, 0.5, 0.5]], "relaxed_in": "r²SCAN", "starting_structure": "a calculated one from the Alexandria database"}, "ground_state": {"method": "r²SCAN", "program": "our DFT code", "energy_above_hull_meV_per_atom": 57, "magnetic_order": "antiferromagnetic"}, "notes_on_the_results": {"notes": ["By Löwdin's projections, Cr's d orbitals hold 5.09 electrons, and dxy + dx²−y² − (dxz + dyz)/2 − dz² is 0.00, with z along the axis of Vzz. These counts move charge from anions to cations, so they compare only between sites with like neighbours, and to about 0.03 electron. A positive imbalance makes Vzz more positive, but uneven p orbitals, which aren't counted, often outweigh it.", "The gradient at Ni1 and Ni2 is less sure than the known error says. In our repeats of gradients over 0.3 × 10²¹ V/m² that passed our other checks, our DFT code's and VASP's sizes differed by over a quarter at 17 of 48 sites of Ni and 12 of 44 of Ir, against 4% of all others.", "At Ni1, Ni2 and Ru, a coarser mesh of k-points may change the gradient by up to a quarter, or by 0.04 × 10²¹ V/m² where it is small.", "Where the asymmetry is near 1, Vzz's sign and axis say little."]}, "run_times": {"this_property": ["Our DFT code, r²SCAN single point with electric field gradients, 2 runs (12 atoms, spin-polarised): 1.8 min (720 k-points) and 3.2 min (1,440 k-points) on 16 vCPUs (AMD EPYC).", "Our DFT code, r²SCAN single point (12 atoms, 720 k-points, spin-polarised): 2.1 min on 16 vCPUs (AMD EPYC).", "Together these used 1.9 vCPU-hours."]}}